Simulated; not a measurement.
{"step": "ZrCp2Cl2* + H* → ZrCp2Cl* + HCl*", "abbreviations": {"Cp": "cyclopentadienyl, C5H5"}, "face": "ZrSi₂(021)", "about": "Part of a network of reactions for the thermal atomic layer deposition of ZrSi2 on itself. The slab was cut from the crystal at rev-vdW-DF2's lattice (a = 3.698, b = 14.789, c = 3.674 Å), and is 8.9 Å thick, with its lowest 56% of atoms held and Si outermost. In rev-vdW-DF2 it had the lowest surface energy, by only 2.8%, of 36 endings of 9 low-index faces that aren't polar, each in its smallest cell, at chemical potentials midway between those of the film's equilibria with its two neighbouring solids. In rev-vdW-DF2's tests of this slab with Cl, CO and an adatom, a finer k-mesh than the energies' moved an energy of adsorption by up to 0.02 eV (1.3%), a wider cell (where the site was the same) by 0.03 eV (2.3%), and more held layers by 0.10 eV (7.1%), where the percentages are of those energies' mean size. By rev-vdW-DF2's static energies this ending would take up more Si even at the film's Si-poor limit, so a lone fragment here binds to a face that would probably be partly covered.", "method": "Plane-wave PAW DFT in our DFT code. rev-vdW-DF2 made the structures and vibrations, from starts that learned potentials proposed, and r²SCAN+rVV10, optB88-vdW and RPBE are single points on those structures. optB88-vdW is close kin to rev-vdW-DF2, so their agreement shows little, and RPBE has no dispersion, so it binds large fragments too weakly. A star marks what is adsorbed. Each fragment is alone in its cell on a clean face, where a film that grows is crowded and rough. Energies are electronic, with no zero-point energy unless they say so. The slab is Zr30Si60, with its lowest 50 atoms held, in a cell of 1.53 nm² by 27.5 Å, with a dipole correction. Its k-mesh is 2×2 shifted for structures and 2×2 shifted for energies, which are extrapolated from a Gaussian smearing of 0.2 eV. Each energy had a search for lower electronic states. rev-vdW-DF2's also tested for a magnet, and the other methods have spin only where it found one. Wavenumbers are with the slab held still, so by the reduced mass the stretch of a bond to one of its atoms is too low, by up to about half where that atom is much the lighter. Reactants and products are each at their lowest found, and apart, from runs that aren't among those timed here. For a metal complex that any cycle doses, a whole silane, H2, O2, O3 and N2O, that is only among the forms in which it lands from the gas. Atoms count as bonded within 1.22 times the sum of their covalent radii plus 0.1 Å, and hollows of different stacking aren't told apart.", "search": "The learned potential PET-MAD began 36 scans and 80 guesses with the bonds half made, and refined the lowest, which it also tried at 24 other places. Another learned potential climbed from 32 copies of the lowest tops. A second search began from a low pose of ZrCp2Cl2* that DFT had relaxed. DFT tried 5 of the lowest paths, and a lower one may exist. Moves between sites and conformers are taken to be faster than the step. One calculator jumped between all these structures, which is the likely cause of any warning on its trajectory's energy.", "known_errors": ["Against 15 barriers of small molecules on Ru, Rh, Ir and NiAl, derived from measurements (three are those of functionals that match molecular beams, one of them RPBE), the mean absolute error was 0.41 eV (46% of the mean size) in rev-vdW-DF2, 0.50 (55%) in r²SCAN+rVV10, 0.35 (39%) in optB88-vdW and 0.16 (18%) in RPBE. On average rev-vdW-DF2 put the 7 from the gas 0.56 eV (77%) too low, the 5 splittings on the surface 0.29 eV (31%) too low and the 3 recombinations 0.28 eV (22%) too high. In rev-vdW-DF2, 29 differences between them of over 0.2 eV (0.87 on average) were 58% off, and 86% had the right sign. So rev-vdW-DF2 missed our pass mark (0.2 eV and 25%, with differences under 50% off and 85% right in sign). RPBE met it. Trends between faces are barely tested. No measured case had a halogen, a precursor or a large ligand, or was on Mo or a silicide.", "In all 26 whole reactions that were checked against tabulated enthalpies (of metal halides, carbonyls and RuO₄), all four methods put the way from the gaseous precursor to the film too far uphill, by a mean 1.6 to 1.9 eV a molecule (47% to 57% of the mean size). Their spread doesn't show this error, and how it's shared among the steps is unknown.", "A random 162 steps were searched again on PET-MAD alone, about three times as hard and from another seed. In rev-vdW-DF2 its top was over 0.1 eV lower (about 14% of a typical barrier) in 24, and that much higher in 11. Only 10 of the lower ones were converged saddles that lead to the products, and those were at most 0.5 eV lower.", "As a test of the program alone, VASP made r²SCAN+rVV10 single points on the same structures for 1099 steps of smaller fragments without spin. Its barriers differed from our DFT code's by a mean 0.004 eV (0.6% of their mean size), and by at most 0.03."], "outcome": "The top is a saddle that was converged on DFT's forces, with a negative curvature along its mode. DFT relaxations from its two sides gave the structures before and after it. Those could stop at 0.05 eV/Å, so either may be a shelf and no true minimum.", "top_above_the_reactants_eV": {"rev-vdW-DF2": 1.92, "r²SCAN+rVV10": 2.0, "optB88-vdW": 1.94, "RPBE": 1.68, "range": "0.32 eV, 17% of their mean size (0.08 eV without RPBE)"}, "reaction_energy_eV": {"rev-vdW-DF2": 1.63, "r²SCAN+rVV10": 1.76, "optB88-vdW": 1.71, "RPBE": 1.33, "range": "0.43 eV, 27% of their mean size (0.13 eV without RPBE)", "signs": "agree"}, "rates": {"about": "By transition-state theory, at kT/h over the highest in free energy of the top and the two sides, with no tunnelling, diffusion or count of equivalent paths. Where two fragments meet, a constant is per site, and is to be multiplied by both coverages. The adsorbate's atoms vibrate harmonically on a rigid slab, with imaginary modes and those under 50 cm⁻¹ raised to that, which understates the entropy of what is loosely bound.", "°C": [200, 300, 400], "forward": {"rev-vdW-DF2_zero_point_change_to_the_top_eV": -0.09, "rev-vdW-DF2_prefactor_over_the_top_at_300_°C_per_s": "8.4e+12", "log10_rate_constant_per_s": {"rev-vdW-DF2": [-6.7, -3.2, -0.8], "r²SCAN+rVV10": [-7.5, -3.9, -1.4], "optB88-vdW": [-6.9, -3.4, -0.9], "RPBE": [-4.1, -1.1, 1.1], "range": [3.4, 2.8, 2.5], "range_without_RPBE": [0.8, 0.7, 0.6]}}, "backward": {"rev-vdW-DF2_zero_point_change_to_the_top_eV": -0.08, "rev-vdW-DF2_prefactor_over_the_top_at_300_°C_per_s": "1.0e+12", "log10_rate_constant_per_s": {"rev-vdW-DF2": [9.7, 10.1, 10.4], "r²SCAN+rVV10": [10.3, 10.6, 10.8], "optB88-vdW": [10.3, 10.6, 10.8], "RPBE": [9.2, 9.7, 10.0], "range": [1.1, 0.9, 0.8], "range_without_RPBE": [0.6, 0.5, 0.4]}}}, "in_rev-vdW-DF2": {"apart": {"ZrCp2Cl2*": "Zr to 1 Si; Cl to 1 Zr (×2)", "H*": "H to 1 Si and 1 Zr", "ZrCp2Cl*": "Zr to 1 Si; Cl to 1 Zr", "HCl*": "Cl to 1 Zr"}, "along_the_path": {"before": {"eV_against_the_top_on_the_structures_mesh": -1.4, "parting_Zr1–Cl22_Å": 2.61, "forming_Cl22–H24_Å": 2.9, "bonded": "Zr to 1 Si; Cl to 1 Zr (×2); H to 1 Si and 1 Zr"}, "top": {"eV_against_the_top_on_the_structures_mesh": 0.0, "parting_Zr1–Cl22_Å": 3.41, "forming_Cl22–H24_Å": 1.47, "bonded": "Zr to 1 Si; Cl to 1 Zr"}, "after": {"eV_against_the_top_on_the_structures_mesh": -0.37, "parting_Zr1–Cl22_Å": 5.29, "forming_Cl22–H24_Å": 1.32, "bonded": "Zr to 1 Si; Cl to 1 Zr"}}, "at_the_top": {"bonds_to_the_slab_Å": {"Zr1–Si(s)": [2.97], "Cl23–Zr(s)": [2.78]}, "own_bonds_Å": {"Zr1–C2": 2.49, "Zr1–C4": 2.54, "C2–C4": 1.43, "Zr1–C6": 2.57, "C4–C6": 1.41, "Zr1–C8": 2.56, "C6–C8": 1.42, "Zr1–C10": 2.54, "C2–C10": 1.42, "C8–C10": 1.41, "Zr1–C12": 2.53, "Zr1–C14": 2.53, "C12–C14": 1.41, "Zr1–C16": 2.52, "C14–C16": 1.42, "Zr1–C18": 2.53, "C16–C18": 1.42, "Zr1–C20": 2.52, "C12–C20": 1.42, "C18–C20": 1.42, "Zr1–Cl23": 2.5, "Cl22–H24": 1.47}, "bader_charge_e": 0.1, "bader_charges_e": {"Zr1": 1.91, "C2": -0.17, "C4": -0.14, "C6": -0.12, "C8": -0.15, "C10": -0.14, "C12": -0.15, "C14": -0.13, "C16": -0.14, "C18": -0.13, "C20": -0.15, "Cl22": -0.47, "Cl23": -0.68}, "work_function_eV": {"clean": 4.93, "with_it": 3.91}, "d_band_centre_of_the_bonded_atoms_when_clean_eV": 1.31, "largest_move_of_a_slab_atom_Å": 0.22, "wavenumbers_cm-1": "108i 33 38 46 52 70 76 85 96 129 143 160 168 184 235 250 268 273 307 316 332 499 535 587 589 595 597 761 768 796 805 808 819 827 829 833 835 844 887 898 902 908 998 1003 1008 1011 1039 1052 1057 1059 1129 1131 1236 1248 1358 1362 1365 1370 1421 1426 1431 1432 3088 3102 3114 3135 3139 3142 3151 3151 3158 3163", "structure_Å": "Zr1 0.00 0.00 2.65; C2 -1.66 0.99 4.22; H3 -2.29 0.30 4.78; C4 -0.40 1.51 4.64; H5 0.11 1.30 5.58; C6 0.07 2.38 3.63; H7 1.02 2.91 3.64; C8 -0.89 2.40 2.59; H9 -0.81 2.97 1.67; C10 -1.97 1.57 2.97; H11 -2.86 1.39 2.38; C12 0.32 -2.51 2.72; H13 -0.09 -3.13 1.91; C14 1.61 -1.95 2.77; H15 2.37 -2.02 1.99; C16 1.73 -1.23 3.99; H17 2.61 -0.67 4.31; C18 0.52 -1.38 4.70; H19 0.30 -0.99 5.69; C20 -0.37 -2.15 3.91; H21 -1.38 -2.45 4.19; Cl22 -3.10 -1.42 2.51; Cl23 2.13 1.04 1.84; H24 -3.95 -1.13 1.35; Si(s) -0.17 -0.59 -0.26; Zr(s) 1.79 1.43 -0.90"}}, "notes": ["Whatever has over nine atoms other than H is in a wider cell than the rest. Each energy is taken against its own cell's clean slab."], "run_times": ["a search for a fragment's poses with the learned potential PET-MAD (113 atoms): 1,289 s on 16 vCPUs (Intel Xeon).", "a search for a step's saddles with the learned potential PET-MAD, 2 runs (114 atoms): 3,597 to 4,480 s each on 16 vCPUs (AMD EPYC, Intel Xeon).", "rev-vdW-DF2 search for a saddle and its ends in our DFT code, with the learned potential PET-MAD choosing the steps, 3 runs (114 atoms): 2,495 to 16,430 s each on 16 vCPUs (AMD EPYC, Intel Xeon).", "rev-vdW-DF2 relaxation of a slab in our DFT code (90 atoms): 52 s on 16 vCPUs (AMD EPYC).", "rev-vdW-DF2 single point on a slab in our DFT code, with a search for lower electronic states, 3 runs (90 to 114 atoms): 38 to 309 s each on 16 vCPUs (AMD EPYC, Intel Xeon).", "r²SCAN+rVV10 single point on a slab in our DFT code, with a search for lower electronic states, 2 runs (90 to 114 atoms): 129 to 136 s each on 16 vCPUs (AMD EPYC).", "optB88-vdW single point on a slab in our DFT code, with a search for lower electronic states, 2 runs (90 to 114 atoms): 42 to 58 s each on 16 vCPUs (Intel Xeon).", "RPBE single point on a slab in our DFT code, with a search for lower electronic states, 2 runs (90 to 114 atoms): 39 to 56 s each on 16 vCPUs (AMD EPYC, Intel Xeon).", "searches for saddles and their ends with a learned potential, and not DFT (114 atoms): 12 s on one shared H100.", "rev-vdW-DF2 force constants of an adsorbate by finite differences in our DFT code, 4 runs (114 atoms): 626 to 1,131 s each on 16 vCPUs (AMD EPYC, Intel Xeon)."]}